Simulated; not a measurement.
{"fragment": "Ru(EtCp)(dmpd)", "formula": "RuC14H20", "covered_by": "O*, 10 in the cell, or 5.9 a nm²", "abbreviations": {"dmpd": "2,4-dimethylpentadienyl, C7H11", "EtCp": "ethylcyclopentadienyl, C7H9"}, "face": "Ru(10-15)", "about": "Part of a network of reactions for the thermal atomic layer deposition of Ru on itself. The slab was cut from the crystal at rev-vdW-DF2's lattice (a = 2.711, c = 4.276 Å), and is 7.2 Å thick, with its lowest 50% of atoms held. It has narrow (0001) terraces, between steps of both close-packed sorts. In rev-vdW-DF2's tests of this slab with Cl, CO and an adatom, a finer k-mesh than the energies' moved an energy of adsorption by up to 0.01 eV (0.6%), a wider cell (where the site was the same) by 0.01 eV (0.6%), and more held layers by 0.13 eV (7.0%), where the percentages are of those energies' mean size.", "method": "Plane-wave PAW DFT in our DFT code. rev-vdW-DF2 made the structures and vibrations, from starts that learned potentials proposed, and r²SCAN+rVV10, optB88-vdW and RPBE are single points on those structures. optB88-vdW is close kin to rev-vdW-DF2, so their agreement shows little. RPBE has no dispersion, so it binds large fragments too weakly, to the slab and to each other. A star marks what is adsorbed. Energies are electronic, with no zero-point energy unless they say so. PET-MAD ran with D3 dispersion. The slab is Ru100, with its lowest 50 atoms held, in a cell of 1.69 nm² by 27.5 Å, with a dipole correction. Its k-mesh is 2×2 shifted for structures and 2×2 shifted for energies, which are extrapolated from a Gaussian smearing of 0.2 eV. Each energy had a search for lower electronic states. rev-vdW-DF2's also tested for a magnet, and the other methods have spin only where it found one. In a bond or a structure the slab's atoms are marked (s) and the layer's (l), and z is from the slab's highest atom under the layer alone. Atoms count as bonded within 1.22 times the sum of their covalent radii plus 0.1 Å, and hollows of different stacking aren't told apart. Wavenumbers are with the slab held still, so by the reduced mass the stretch of a bond to one of its atoms is too low, by up to about half where that atom is much the lighter. The layer is held still too, so the stretch of a heavy atom's bond to one of its light atoms can be several times too low. The layer's copies are spectators, and whatever the equation names is added to them. Every structure has that same count, which stay whole on the slab but are arranged anew, and its energy is taken against the layer alone, as its own search arranged it, which needn't be the lowest way. What is added can squeeze the spectators into the rest of a small cell, which can cost more than on a wide face at this coverage. Only a metal atom that is added, bare or in a complex, may bond to spectators, and not if one of its ligands is their like. Any other bond to one counts as another species, and so as another step. Whether such a layer would form, or last at a process's temperature, isn't tested here.", "the_layer_alone_in_rev-vdW-DF2": {"copies_by_their_bonds": {"O to 3 Ru": 8, "O to 2 Ru": 2}}, "known_errors": ["Against 9 binding energies of H, O and small molecules on Ru, Rh and Ir, derived from measurements, the mean absolute error was 0.33 eV (29% of the mean size) in rev-vdW-DF2, 0.49 (43%) in r²SCAN+rVV10, 0.33 (29%) in optB88-vdW and 0.29 (25%) in RPBE. In rev-vdW-DF2, all of them were too strong. RPBE's error is mostly that of NH₃ and two alkanes, which it binds too weakly or not at all. In rev-vdW-DF2, 7 differences between them of over 0.2 eV (0.61 on average) were 25% off, and 100% had the right sign. So rev-vdW-DF2 missed our pass mark (0.2 eV and 25%, with differences under 50% off and 85% right in sign). Trends between faces are barely tested. No measured case had a halogen, a precursor or a large ligand, or was on Mo or a compound.", "In all 26 whole reactions that were checked against tabulated enthalpies (of metal halides, carbonyls and RuO₄), all four methods put the way from the gaseous precursor to the film too far uphill, by a mean 1.6 to 1.9 eV a molecule (47% to 57% of the mean size). Their spread doesn't show this error, and how it's shared among the steps is unknown.", "That check is of clean faces. Among spectators only two values were checked, water's binding among O on Ru and CO's barrier to burning among O on Rh (with 0.44 of a layer, against the measured 0.5), and the mean absolute error was 0.18 eV (20% of the mean size) in rev-vdW-DF2, 0.33 (37%) in r²SCAN+rVV10, 0.18 (21%) in optB88-vdW and 0.27 (30%) in RPBE. These are too few for a pass.", "A lower arrangement may exist. A fragment that is no step's reactant has seldom had such a start.", "Of 161 random states and tops on covered faces, a search twice as long from another seed found one lower by over 0.1 eV for 29 (18%), by 1.12 eV at most, and only a higher one for 25. It found one for 1 of the 2 that had none.", "In 14 random cases with no spin in the narrower cells, VASP's r²SCAN+rVV10 gave the saddles' heights over their two ends within 0.008 eV of this program's on average (1.0% of their mean size), and 0.04 eV at worst."], "search": "The learned potential PET-MAD relaxed 56 starts, and then 48 changes to the lowest. The starts brought the free molecule down onto the layer or into a hole in it, or took its poses from the clean face, so a lower form may lie behind a barrier. One more had DFT's state on the clean face, held while the spectators settled. Another learned potential relaxed the lowest again. DFT relaxed 8 of the proposed structures. The given state is from one that was taken from the path of a step.", "reaction": "Ru(EtCp)(dmpd)(g) → Ru(EtCp)(dmpd)*", "its_energy_eV": {"covered": {"rev-vdW-DF2": -3.12, "r²SCAN+rVV10": -3.48, "optB88-vdW": -3.36, "RPBE": -0.36, "range": "3.12 eV, 121% of their mean size (0.36 eV without RPBE)", "signs": "agree"}, "clean": {"r²SCAN+rVV10": -4.7, "optB88-vdW": -4.17, "RPBE": -1.54}}, "rise_from_the_clean_face_eV": {"r²SCAN+rVV10": 1.22, "optB88-vdW": 0.81, "RPBE": 1.18, "signs": "agree"}, "entrance": "PET-MAD pressed the molecule through the layer onto the slab and lifted it off in several ways, and DFT relaxed only the highest point of the lowest one or two, with the height of its centre held and springs that keep its bonds from stretching far, which can raise it. A point whose layer then moved by over 0.8 Å is passed over, so the easiest way in may be lower. It lay 2.6 Å from the slab, and at -0.72 eV against the free molecule in rev-vdW-DF2. So no clear barrier over the gas was seen, but the potential may hide one further in.", "in_rev-vdW-DF2": {"bonded": "Ru to 3 Ru; C to 1 Ru (×4)", "bonded_on_the_clean_face": "Ru to 3 Ru; C to 1 Ru (×4)", "bonds_to_the_slab_Å": {"Ru1–Ru(s)": [2.48, 2.68, 2.94], "C2–Ru(s)": [2.19], "C10–Ru(s)": [2.17], "C12–Ru(s)": [2.3], "C13–Ru(s)": [2.12]}, "own_bonds_Å": {"C2–C5": 1.43, "C5–C6": 1.51, "C5–C10": 1.45, "C10–C12": 1.43, "Ru1–C13": 2.41, "C12–C13": 1.48, "Ru1–H15": 1.91, "C13–H15": 1.15, "C12–C16": 1.52, "C20–C24": 1.54, "Ru1–C27": 2.24, "C24–C27": 1.5, "Ru1–C28": 2.24, "C27–C28": 1.43, "Ru1–C30": 2.2, "C28–C30": 1.43, "Ru1–C32": 2.18, "C30–C32": 1.44, "Ru1–C34": 2.17, "C27–C34": 1.44, "C32–C34": 1.44}, "bader_charge_e": 0.23, "bader_charges_e": {"Ru1": 0.41, "C2": -0.14, "C5": -0.04, "C6": 0.02, "C10": -0.14, "C12": -0.07, "C13": -0.24, "C16": 0.02, "C20": 0.03, "C24": 0.07, "C27": -0.07, "C28": -0.1, "C30": -0.08, "C32": -0.08, "C34": -0.1}, "work_function_eV": {"the_layer_alone": 5.87, "with_it": 4.5}, "wavenumbers_cm-1": "46 52 71 73 81 104 110 125 141 162 165 169 173 206 212 216 239 281 312 321 324 357 363 377 385 425 433 449 500 553 558 579 583 620 642 745 765 778 780 810 816 852 858 866 892 894 898 960 961 975 978 986 995 1011 1015 1032 1036 1043 1046 1116 1149 1190 1211 1223 1244 1274 1292 1333 1338 1345 1348 1349 1354 1366 1372 1400 1415 1431 1433 1441 1444 1446 1447 1462 1463 2445 2921 2922 2935 2947 2972 2982 2987 2993 3016 3018 3023 3031 3031 3047 3057 3109 3111 3133 3153", "to_the_nearest_spectators_Å": ["H9–O(l) 2.26", "H17–O(l) 2.30", "H25–O(l) 2.52"], "structure_Å": "Ru1 0.00 0.00 1.57; C2 0.82 -6.20 1.92; H3 -0.25 -6.40 1.82; H4 1.39 -7.00 2.40; C5 1.31 -4.88 2.09; C6 2.68 -4.67 2.69; H7 3.21 -3.84 2.22; H8 2.55 -4.42 3.76; H9 3.30 -5.58 2.62; C10 0.57 -3.64 1.92; H11 1.17 -2.74 2.10; C12 -0.84 -3.43 1.77; C13 -1.31 -2.02 1.74; H14 -2.39 -1.89 1.91; H15 -0.77 -1.43 2.57; C16 -1.88 -4.47 2.13; H17 -2.88 -4.05 2.06; H18 -1.70 -4.80 3.17; H19 -1.86 -5.36 1.50; C20 3.90 0.16 4.10; H21 4.28 0.97 3.46; H22 3.57 0.60 5.05; H23 4.74 -0.53 4.30; C24 2.76 -0.60 3.40; H25 3.14 -1.02 2.46; H26 2.42 -1.44 4.02; C27 1.60 0.30 3.11; C28 0.32 0.33 3.76; H29 0.00 -0.39 4.52; C30 -0.48 1.38 3.21; H31 -1.51 1.63 3.48; C32 0.31 2.05 2.22; H33 0.03 2.94 1.66; C34 1.58 1.38 2.16; H35 2.41 1.63 1.50; Ru(s) 0.25 0.79 -0.98; Ru(s) -2.16 1.09 -0.09; Ru(s) -0.95 -1.39 -0.25; Ru(s) 1.62 -6.12 -0.12; Ru(s) 0.27 -3.81 -0.22; O(l) 3.30 -6.83 0.74; O(l) -3.82 -3.04 0.22; O(l) 5.30 -1.16 1.17"}, "run_times": ["a search for a fragment's layers with the learned potential PET-MAD (140 atoms): 4,876 s on 16 vCPUs (AMD EPYC).", "anneals by molecular dynamics, and relaxations with a learned potential, and not DFT (110 atoms): 48 s on one shared H100.", "relaxations with a learned potential, and not DFT, 2 runs (110 to 145 atoms): 1 to 2 s each on one shared H100.", "rev-vdW-DF2 relaxation of a slab in our DFT code, 13 runs (110 to 145 atoms): 116 to 2,699 s each on 16 vCPUs (AMD EPYC, Intel Xeon).", "rev-vdW-DF2 single point on a slab in our DFT code, with a search for lower electronic states, 6 runs (110 to 145 atoms): 52 to 1,099 s each on 16 vCPUs (AMD EPYC, Intel Xeon).", "a search for a fragment's poses with the learned potential PET-MAD (135 atoms): 2,777 s on 16 vCPUs (AMD EPYC).", "a search for a fragment's poses among spectators with the learned potential PET-MAD (145 atoms): 1,449 s on 16 vCPUs (AMD EPYC).", "a search for spectators' places around a held fragment with the learned potential PET-MAD (145 atoms): 117 s on 16 vCPUs (Intel Xeon).", "r²SCAN+rVV10 single point on a slab in our DFT code, with a search for lower electronic states, 4 runs (110 to 145 atoms): 303 to 847 s each on 16 vCPUs (AMD EPYC, Intel Xeon).", "optB88-vdW single point on a slab in our DFT code, with a search for lower electronic states, 4 runs (110 to 145 atoms): 94 to 210 s each on 16 vCPUs (AMD EPYC, Intel Xeon).", "RPBE single point on a slab in our DFT code, with a search for lower electronic states, 4 runs (110 to 145 atoms): 84 to 184 s each on 16 vCPUs (AMD EPYC, Intel Xeon).", "rev-vdW-DF2 force constants of an adsorbate by finite differences in our DFT code, 6 runs (145 atoms): 1,264 to 5,130 s each on 16 vCPUs (AMD EPYC, Intel Xeon).", "rev-vdW-DF2 relaxation with a molecule's height held in our DFT code, with the learned potential PET-MAD choosing the steps, 2 runs (145 atoms): 1,795 to 2,318 s each on 16 vCPUs (Intel Xeon).", "a run of our DFT code that needed more memory (145 atoms): 1,311 s on 16 vCPUs (AMD EPYC).", "rev-vdW-DF2 single point on a slab in our DFT code, with a search for lower electronic states (145 atoms): 610 s on 32 vCPUs (AMD EPYC)."]}